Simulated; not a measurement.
{"formula": "Cs2MnSnTe4", "space_group": "Fddd", "property": "dielectric response", "method": {"name": "r²SCAN+rVV10 finite displacements for the vibrations and the Born charges, by forces and Berry phases, and PBEsol+U (U = 3.9 eV on Mn) perturbation theory for the electronic permittivity, at 0 K, in its magnetic order and averaged over that order's domains", "program": "dft", "known_error": "In our tests on magnetic insulators, nearly all with a U, PBEsol's electronic permittivity on its own structures was typically 17% above the measured one (17 crystals, whose mean errors ran from 5 to 40%), and in CrN, where it stood in as it does here, both permittivities were about 35% above those of one measured film."}, "notes": ["The indices and the reflectance, at normal incidence, hold well below the gap and above the vibrations, and the polarisability is by Clausius and Mossotti's relation. A single permittivity is a mean over directions, and the single index and the reflectance follow from the mean electronic permittivity. The principal indices are listed lowest first, and the birefringence is their spread.", "Tensors have x along a and y in the plane of a and b, and a Born tensor is that of the atom at its site's listed position, with a row for each direction of the field.", "The listed frequencies are harmonic, at Γ and transverse, with each degenerate set given once. Stability away from Γ wasn't calculated.", "The values leave out spin–orbit coupling.", "The remaining notes are on the crystal's structure and ground state.", "Without a U, the gap in r²SCAN+rVV10 of a compound with moments on an open d shell can be several times too narrow.", "r²SCAN+rVV10 can choose the wrong magnetic order, or give one to a crystal that really has none."], "caution": "Some of these results are doubtful; see the notes after them.", "values": {"static_permittivity": 9.87, "electronic_permittivity": 6.75, "ionic_permittivity": 3.12, "refractive_index": 2.6, "principal_refractive_indices": [2.37, 2.647, 2.76], "birefringence": 0.39, "reflectance_below_the_gap": 0.197, "electronic_polarisability_Å3_per_formula_unit": 51.5, "static_permittivity_tensor": [[11.3, 0, 0], [0, 8.86, 0], [0, 0, 9.41]], "electronic_permittivity_tensor": [[7.01, 0, 0], [0, 5.62, 0], [0, 0, 7.61]], "born_charges_e": [{"site": "Cs", "mean": 1.34, "tensor": [[1.36, -0.1, 0], [-0.08, 1.38, 0], [0, 0, 1.28]]}, {"site": "Mn", "mean": 1.43, "tensor": [[2.5, 0, 0], [0, 0.92, 0], [0, 0, 0.88]]}, {"site": "Sn", "mean": 2.49, "tensor": [[3.89, 0, 0], [0, 2.03, 0], [0, 0, 1.56]]}, {"site": "Te", "mean": -1.65, "tensor": [[-2.28, 0.07, 0.19], [0.1, -1.43, 0.34], [-0.14, 0.53, -1.25]]}], "infrared_active_frequencies_cm-1": [36, 42, 43, 48, 48, 54, 55, 58, 70, 76, 83, 151, 154, 162, 192, 201, 208], "permittivity_that_each_adds": [0.19, 0.0, 0.0, 0.24, 0.7, 0.35, 0.12, 0.09, 0.16, 0.14, 0.18, 0.0, 0.0, 0.72, 0.13, 0.1, 0.01], "other_optical_frequencies_cm-1": [20, 24, 30, 39, 44, 46, 48, 51, 53, 57, 59, 59, 61, 64, 72, 76, 76, 84, 108, 109, 136, 139, 152, 155, 163, 194, 206, 209], "highest_polar_longitudinal_frequency_cm-1": 209}, "structure": {"origin_choice": 2, "cell": {"a": 6.768, "b": 14.936, "c": 25.973}, "sites": [["Cs", "16g", 0.125, 0.125, 0.4403], ["Mn", "8a", 0.125, 0.125, 0.125], ["Sn", "8b", 0.125, 0.125, 0.625], ["Te", "32h", 0.1241, 0.2751, 0.9363]], "relaxed_in": "r²SCAN+rVV10", "starting_structure": "a measured one from the Crystallography Open Database"}, "ground_state": {"method": "r²SCAN+rVV10", "program": "dft", "energy_above_hull_meV_per_atom": 4, "magnetic_order": "antiferromagnetic"}, "notes_on_the_results": {"notes": ["Perturbation theory here doesn't take r²SCAN with spin, so the electronic permittivity is PBEsol+U's, on the same structure. HSE06 gave no electronic permittivity. One of its runs stopped before its end. So PBEsol stood in for HSE06, with a U of 3.9 eV on Mn. In our tests PBEsol+U's value was 8 to 34% above HSE06's in seven magnets, and 81% in one with a narrow gap, so it doesn't compare well with another crystal's in HSE06.", "Of the 3.12 that the ions add to the mean permittivity, 0.72 comes from the vibration at 162 cm⁻¹ (kinetic energy 51% Mn, 25% Te and 24% Sn), 0.70 from that at 48 cm⁻¹ (65% Cs and 25% Te) and 0.35 from that at 54 cm⁻¹ (53% Cs and 38% Te). The lowest vibration that adds 0.1 or more is at 36 cm⁻¹ (64% Te and 34% Cs), and adds 0.19. The polar vibrations' mean frequency, weighted by what each adds and taken over inverse squares, is 60 cm⁻¹.", "The lowest optical vibration's kinetic energy is 57% Te, 20% Cs and 15% Sn, and the highest one's 40% Sn, 34% Mn and 27% Te.", "With so narrow a gap the electronic permittivity can be far off.", "The structure's symmetry forbids piezoelectricity.", "For comparison, the crystal was relaxed again and calculated wholly in PBEsol, with a U of 3.9 eV on Mn, without dispersion forces. Its volume there is 1.4% smaller. Its gap on the k-mesh is then 0.77 eV. That gives a mean electronic permittivity of 7.59 and a static one of 11.8, with the lowest vibration at 20 cm⁻¹. That relaxation, and any run in PBEsol with phonons or Berry phases, count in this record's times, but not in its values."]}, "run_times": {"this_property": ["r²SCAN+rVV10 finite-difference Γ-point phonons with their ground state (32 atoms, 24 k-points, spin-polarised): 43 min on 16 vCPUs (AMD EPYC).", "r²SCAN+rVV10 single point with Berry-phase polarisation, 49 runs (32 atoms, 45 k-points, spin-polarised): 54 s to 3.1 min each on 16 vCPUs (AMD EPYC), summing to 2.1 h.", "HSE06 single point (32 atoms, 12 k-points, spin-polarised): 3.0 min on 16 vCPUs (AMD EPYC).", "HSE06 DFPT permittivity and Born charges with their ground state, unfinished (32 atoms, 12 k-points, spin-polarised): 17 h on 32 vCPUs (AMD EPYC).", "PBEsol+U single point, 3 runs (32 atoms, spin-polarised): from 14 s (12 k-points) to 50 s (48 k-points) on 16 vCPUs (AMD EPYC), summing to 93 s.", "PBEsol+U single point with band energies, 5 runs (32 atoms, spin-polarised): from 41 s (45 k-points, bands at 7 k-points) to 2.4 min (40 k-points, bands at 78 k-points) on 16 vCPUs (AMD EPYC), summing to 6.8 min.", "PBEsol+U DFPT permittivity and Born charges with their ground state (32 atoms, 24 k-points, 72-point k-mesh for the density and further k-points of its own for the field's response, spin-polarised): 18 min on 32 vCPUs (Intel Xeon).", "PBEsol+U relaxation, 2 runs (32 atoms, spin-polarised): 51 s (45 k-points, 2 steps) and 54 s (16 k-points, 7 steps) on 16 vCPUs (AMD EPYC).", "PBEsol+U DFPT Γ-point phonons, permittivity and Born charges with their ground state (32 atoms, 45 k-points, further k-points of its own for the field's response, spin-polarised): 25 min on 32 vCPUs (Intel Xeon).", "Together these used 601 vCPU-hours."]}}